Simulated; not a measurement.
{"formula": "Sc3Zr3FeTe2", "space_group": "P-62m", "property": "magnetic ordering temperature, exchange couplings and magnons", "method": {"name": "r²SCAN linear response, with a classical Monte Carlo", "program": "The DFT code and UppASD 6.0.2"}, "notes": ["The spins are turned slightly, with all the electrons free to relax, and the energy is mapped on E = −Σ J e·e over pairs of unit vectors, so a positive J favours parallel spins.", "The response is on a k-mesh of 256 points, with 192 empty bands and a smearing of 0.1 eV.", "The model leaves out anisotropy, which can hold a collinear order against a small gain.", "The Curie–Weiss temperature is much rougher than an ordering temperature, and can have the wrong sign where couplings compete.", "A coupling's neighbours are the number of such pairs that an atom of its first site has, on average.", "The values leave out spin–orbit coupling.", "The remaining notes are on the crystal's structure and ground state.", "r²SCAN can give a metal moments that are too large, or that the real one lacks, and can choose the wrong order."], "caution": "Some of these results are doubtful; see the notes after them.", "structure": {"cell": {"a": 7.753, "c": 3.677}, "sites": [["Sc", "3f", 0.2396, 0, 0], ["Zr", "3g", 0.598, 0, 0.5], ["Fe", "1b", 0, 0, 0.5], ["Te", "2c", "1/3", "2/3", 0]], "relaxed_in": "r²SCAN", "starting_structure": "a calculated one from the Open Quantum Materials Database"}, "values": {"neel_temperature_K": null, "mean_field_temperature_K": null, "curie_weiss_temperature_K": 509, "model_keeps_the_order": false, "magnon_bandwidth_meV": null, "mean_spins_with_what_they_induce_μB": {"Fe": 1.5}, "chief_couplings": [{"pair": "Fe–Fe", "distance_Å": 3.68, "neighbours": 2, "spins": "parallel", "J_meV": 57.6}, {"pair": "Fe–Fe", "distance_Å": 7.35, "neighbours": 2, "spins": "parallel", "J_meV": 15.8}, {"pair": "Fe–Fe", "distance_Å": 8.58, "neighbours": 12, "spins": "67% opposed", "J_meV": -1.0}]}, "ground_state": {"method": "r²SCAN", "program": "dft", "energy_above_hull_meV_per_atom": 95, "magnetic_order": "antiferromagnetic"}, "notes_on_the_results": {"notes": ["With all its spins parallel, the crystal lies 32 meV per spin above this order in r²SCAN, which is far more than in the model. So its spins don't follow the model, and none of these values can be relied on.", "In this calculation it is a metal. The moment on Sc (0.12 μB) counts as induced, and not as a spin.", "All of one atom's couplings add up to: Fe +153 meV. In such a sum each counts as positive where it favours this order. The model fades them out between 7 and 14 Å, and each sum is of the faded ones, though the chief couplings are given whole. In the model, parallel spins lie 9.5 meV per spin above this order, with the structure held.", "Cooled in UppASD, the model ends in a spiral or canted state, 1.2 meV per spin below this order. That gain is 1.5% of the cooled state's energy. In that state the Fe–Fe pairs at 8.58 Å that are parallel in this order have a mean cosine of −0.50, and the Fe–Fe pairs at 8.58 Å that are opposed in this order have a mean cosine of −0.50.", "In a classical Monte Carlo (UppASD) the cooled state orders at 167 K, against 592 K in mean field. Since that state isn't the collinear order that was calculated, neither of its temperatures is given as a value."]}, "run_times": {"this_property": ["r²SCAN single point (18 atoms, 42 k-points, spin-polarised, light settings): 25 s on 4 vCPUs (Intel Xeon).", "r²SCAN single point with exchange couplings (18 atoms, 256 k-points, spin-polarised): 32 min on 32 vCPUs (Intel Xeon).", "UppASD, classical Heisenberg Monte Carlo temperature scan with the model's ground state (2 spins and 66 couplings per cell, supercells of some thousands of spins): 36 s on 16 vCPUs (AMD EPYC).", "Together these used 17 vCPU-hours."]}}